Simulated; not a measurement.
{"defect": "a vacancy of O", "place": "0.6 Å into the amorphous SiO₂ from interface 3, the second interface of SiO₂ with HfO₂", "stack": "HfO₂/SiO₂ on Si(001) (model 2)", "series": ["the O vacancy in a stack of HfO₂/SiO₂ on Si(001) (model 2), by its depth at interface 3, the second interface of SiO₂ with HfO₂"], "model": "The clean cell has 289 atoms and is 10.9 × 10.9 Å in the plane. It repeats 16 Å of Si, 6 Å of amorphous SiO₂, 11 Å of amorphous HfO₂ and 6 Å of amorphous SiO₂, with no vacuum. The cell is a periodic stack of 16 Å of Si(001), at its own r²SCAN lattice in the plane, and 11 Å of amorphous HfO₂, of about 9.3 g/cm³, with 6 Å of amorphous SiO₂ between them on each side. The channel's two faces have 24 Si–O and 4 Si–H bonds, and 2 Si–Si between their own atoms. The film has just enough oxygen to close every shell. The learned potentials NEP89 and PET-MAD melted the film and cooled it over about 160 ps, with restraints that kept the faces' chosen bonds, the layers and a small dipole, and kept it from crystallising. It was chosen from several such quenches for a clean gap and a weak field in the channel, in r²SCAN. r²SCAN made and undid 48 defects in it, to let it settle, and relaxed its atoms and its period. A real interface has many local structures, and this is only one model. The disorder of so small a cell leaves a built-in field of about 0.6 V/nm in the film, in HSE06, which shifts its levels with depth.", "method": "Plane-wave PAW DFT in our DFT code, with waves that fade out about a cutoff of 510 eV and end at 561, the one k-point (¼, ¼, ¼) and 0.01 eV of Gaussian smearing. The meta-GGA r²SCAN and the screened hybrid HSE06 each relaxed all the atoms, at a fixed lattice. The learned potential PET-MAD, which knows no charge, relaxed 42 starts near this site and proposed 10 forms. Rough neutral single points, and then the relaxed states' orbitals, suggested which charges could be stable with the Fermi level between about -1.6 and 2.7 eV on HSE06's scale below. No charge past ±4 was tried, nor past ±2 in a cell that differs from the clean one only by an O atom or an added H. r²SCAN relaxed the likeliest forms, and some that were built by rule, with the charge +2, +1 or 0. In each charge that it held, it also relaxed any new form among the lowest two that another learned potential found from those forms and 32 or more distortions. That search had two rounds, whose starts and forms are counted together, repeats included. The second had more and other distortions, and handed up to twice as many forms to r²SCAN. HSE06 relaxed the lowest of them and further starts, with the charge +2, +1 or 0. Each charge's lowest state was then solved again, in every functional, with a free spin and a search for lower electronic states. A charge counts only if it stays at the defect. Its periodic images are removed by this study's own solution of Komsa and Pasquarello's model, with a Gaussian charge and a fitted dipole between layers of calculated permittivity, lined up at the far atoms. As a check, HSE06 relaxed each state again in a cell of twice the area, without that search. A layer's band edges are calculated apart, in the same functional on a k-mesh, and lined up by the potential at its inner atoms. They are the bulk material's, and lack a thin layer's confinement, though a monolayer's are those of the lone sheet. A crystal's have r²SCAN's shift from spin–orbit coupling, which nothing else has, and a glass's lie in the tails of its bands. No energy has vibrations or temperature.", "known_errors": "Against 10 measured levels of dangling bonds at Si and SiC under SiO₂, HSE06 was 0.58 eV off on average (28% of the gap). That failed our check, as it did no better between like cases than predicting no change. On Si its +1/0 levels were on average 0.31 eV too low (28%), and its 0/−1 levels 0.13 eV too high (12%). On SiC those of a C adatom over a second-layer C, which may not be the measured centre, were 2.01 eV too high (62%). Against 46 measured levels of main-group defects in bulk crystals, placed in the middle of such stacks' channels, HSE06 gave a value for 43, and was 0.13 eV off on average (7% of the gap). That missed our marks, but beat predicting no change between like cases. Against 24 measured levels of transition metals placed likewise, HSE06 was 0.18 eV off on average (13% of the gap). That passed our check. Against 9 measured levels in insulators, which are less surely assigned, HSE06 gave a value for 7, and was 0.54 eV off on average (8% of the insulator's calculated gap), mostly too low. That missed our marks, but beat predicting no change between like cases. Against 36 measured valence offsets at insulators, HSE06 was 0.73 eV off on average (36% of their size), mostly too low. That missed our marks, but beat predicting no change between like cases. HSE06's isotropic hyperfine couplings were a median of 22% from 9 measured ones. That missed our marks, but beat predicting no change between like cases. This stack's HSE06 barrier for holes from Si into amorphous SiO₂, as a mean over its interfaces, is 0.63 eV (14%) under the median of 4 laboratories' measurements. This stack's HSE06 barrier for holes from amorphous HfO₂ into amorphous SiO₂, as a mean over its interfaces, is 0.32 eV (32%) under the median of 2 laboratories' measurements. This stack's HSE06 barrier for electrons from the valence edge of Si into amorphous SiO₂, as a mean over its interfaces, is 0.60 eV (14%) under the median of 2 laboratories' measurements. A 4×4 k-mesh moved r²SCAN's formation energies of seven defects by up to 0.03 eV (about 1%) in a stack on Si that is 12 Å wide, and a Si vacancy's by 0.18 eV (about 5%) in one of 11 Å. The search for forms had one round unless the method says two, and it can miss a lower one, above all in a glass. After one round, a harder search put some charge over 0.1 eV lower in r²SCAN in 18 of 70 random defects, by 0.55 eV on average (19% of those formation energies) and up to 1.3. After two, a third round did so in 8 of 50 others, by 0.47 eV on average (23% of those formation energies) and up to 1.0. A state with fewer than two unpaired electrons had our DFT code's light search for lower electronic states, and its standard one lowered none of 180 such states. In 139 defects, VASP's r²SCAN levels on the same structures differed by 0.02 eV on average (0.8% of the first layer's HSE06 gap).", "notes": ["In r²SCAN charge +2 lies 2.44 eV lower, by its relaxation alone, once the defect has moved to a site nearby, which isn't counted here.", "The defect may have further levels in its own layer's wider gap, since a charge whose orbital lies in the bands of Si can't be kept on it here.", "At a level outside the gap of Si, one of the two charges would in time give its carrier to those bands. It stays at the defect here, since this thin cell's gap is wider or its own atoms hold it."], "conventions": "Edges, levels and orbitals count from each functional's own valence edge of Si, where that layer comes nearest to the defect. A formation energy has the Fermi level there, and exchanges atoms with O₂ molecules. Atoms keep their numbers in the clean stack. The near atoms' places count from the defect's centre, with z across the layers. Each is at its periodic image nearest that, so a bond may cross the cell's edge. An IAO charge is an atom's charge in our DFT code's intrinsic atomic orbitals. A distortion includes any shift of whole layers against each other, which so small a cell can exaggerate.", "the_site_in_the_clean_stack_in_HSE06": {"atoms": [{"atom": "O264", "bonds_angstrom": ["Si 1.594", "Hf 1.992"], "bond_angles_degrees": [138.8], "iao_charge": -0.88}], "distances_between_its_neighbours_angstrom": [3.36]}, "band_edges_eV": {"HSE06": {"Si": {"valence": 0.0, "conduction": 1.13}, "amorphous HfO₂": {"valence": -2.75, "conduction": 2.81}, "amorphous SiO₂": {"valence": -3.6, "conduction": 3.88}}, "HISS": {"Si": {"valence": 0.0, "conduction": 1.41}, "amorphous HfO₂": {"valence": -3.12, "conduction": 3.23}, "amorphous SiO₂": {"valence": -4.1, "conduction": 4.44}}, "TASK": {"Si": {"valence": 0.0, "conduction": 1.0}, "amorphous HfO₂": {"valence": -2.51, "conduction": 2.81}, "amorphous SiO₂": {"valence": -3.36, "conduction": 5.13}}, "r²SCAN": {"Si": {"valence": 0.0, "conduction": 0.76}, "amorphous HfO₂": {"valence": -2.27, "conduction": 2.17}, "amorphous SiO₂": {"valence": -3.02, "conduction": 3.34}}, "G₀W₀ from HSE06, in the bulk crystal, on HSE06's scale, with no like correction to the defect's levels": {"known_error": "G₀W₀'s edges aren't shown to be better than the hybrids'. It has no vertex terms or vibrations, its gap of Si is 1.41 eV, or 26% over the 1.12 measured at room temperature, and a start from r²SCAN made seven crystals' gaps 6 to 15% narrower.", "Si": {"valence": -0.55, "conduction": 0.86}}}, "lowest held charges as the Fermi level rises through the gap of Si": {"HSE06": ["0"], "HISS": ["+2", "+1", "0"], "TASK": ["0"], "r²SCAN": ["0"]}, "charge_transition_levels": [{"charges": "+2/+1", "eV": {"HSE06": -0.01, "HISS": 0.07, "TASK": -0.24, "r²SCAN": -0.36}, "against Si": {"under the valence edge": ["HSE06", "TASK", "r²SCAN"], "in the gap": ["HISS"]}, "in_HSE06": {"both_charges_can_be_the_lowest": false, "mass_weighted_distortion_angstrom_root_u": 10.8, "note": "The two charges differ in their bonds, so the distortion and any relaxation energy include that rebonding, which may have a barrier.", "from the edges of Si, eV": {"over_valence": -0.01, "under_conduction": 1.14}, "from the edges of amorphous HfO₂, eV": {"over_valence": 2.74, "under_conduction": 2.82}, "from the edges of amorphous SiO₂, eV": {"over_valence": 3.59, "under_conduction": 3.89}, "at the fixed atoms of charge +2": {"vertical_level_eV": 1.89, "relaxation_energy_eV": 1.9}, "eV in a cell of twice the area": -0.07}}, {"charges": "+2/0", "eV": {"HSE06": -0.03, "HISS": 0.12, "TASK": -0.23, "r²SCAN": -0.3}, "against Si": {"under the valence edge": ["HSE06", "TASK", "r²SCAN"], "in the gap": ["HISS"]}, "in_HSE06": {"both_charges_can_be_the_lowest": true, "mass_weighted_distortion_angstrom_root_u": 16.9, "note": "The two charges differ in their bonds, so the distortion and any relaxation energy include that rebonding, which may have a barrier.", "from the edges of Si, eV": {"over_valence": -0.03, "under_conduction": 1.15}, "from the edges of amorphous HfO₂, eV": {"over_valence": 2.72, "under_conduction": 2.83}, "from the edges of amorphous SiO₂, eV": {"over_valence": 3.57, "under_conduction": 3.9}, "eV in a cell of twice the area": -0.07}}, {"charges": "+1/0", "eV": {"HSE06": -0.04, "HISS": 0.18, "TASK": -0.21, "r²SCAN": -0.24}, "against Si": {"under the valence edge": ["HSE06", "TASK", "r²SCAN"], "in the gap": ["HISS"]}, "in_HSE06": {"both_charges_can_be_the_lowest": false, "note": "The two charges differ in their bonds, so the distortion and any relaxation energy include that rebonding, which may have a barrier.", "from the edges of Si, eV": {"over_valence": -0.04, "under_conduction": 1.17}, "from the edges of amorphous HfO₂, eV": {"over_valence": 2.71, "under_conduction": 2.85}, "from the edges of amorphous SiO₂, eV": {"over_valence": 3.56, "under_conduction": 3.92}, "eV in a cell of twice the area": -0.07}}], "U = E(q+1) + E(q−1) − 2E(q), in eV, by q": {"+1": {"HSE06": -0.03, "HISS": 0.1, "TASK": 0.03, "r²SCAN": 0.12}}, "charge_states": [{"charge": "+2", "formation_energy_eV": {"HSE06": 5.79, "HISS": 5.87, "r²SCAN": 6.54}, "in_HSE06": {"net_spin_moment_mu_B": 0, "atoms": [{"atom": "Si203", "bonds_angstrom": {"O204": 1.549, "O163": 1.554, "O166": 1.573}, "bond_angles_degrees": [111.4, 122.0, 126.5], "iao_charge": 1.8, "iao_charge_in_the_clean_stack": 1.78}, {"atom": "Hf194", "bonds_angstrom": {"O244": 1.928, "O169": 1.944, "O263": 2.026, "O195": 2.044, "O202": 2.062}, "iao_charge": 1.59, "iao_charge_in_the_clean_stack": 1.6}, {"atom": "Hf148", "bonds_angstrom": {"O128": 1.949, "O230": 1.969, "O175": 2.037, "O143": 2.13, "O251": 2.219, "O219": 2.381}, "iao_charge": 1.59, "iao_charge_in_the_clean_stack": 1.58}, {"atom": "O278", "bonds_angstrom": {"Hf231": 1.903, "Hf190": 2.085}, "bond_angles_degrees": [109.7], "iao_charge": -0.73, "iao_charge_in_the_clean_stack": -0.74}], "distances_across_the_defect_angstrom": {"Si203–Hf194": 4.26}, "new_bonds_angstrom": {"O173–Hf231": 2.5}, "broken_bonds_angstrom": {"Hf148–O278": 2.93}, "largest_move_of_a_host_atom_angstrom": {"within 5 Å": 0.62, "beyond": 0.44}, "localised_orbitals": [{"eV": 1.91, "spin": "both", "filling": 0.0, "share_on_the_near_atoms": 0.72, "largest_shares": {"Si203": 0.27, "O163": 0.11, "O166": 0.09, "Hf194": 0.07}}], "included_correction_for_periodic_images_eV": -0.34, "near_atoms_angstrom": {"Si203": [2.19, -0.18, -0.11], "Hf194": [-1.88, 0.33, -1.26], "O163": [1.64, -1.34, -0.99], "O166": [1.98, 1.36, -0.37], "O244": [-2.29, 1.21, 0.41], "O202": [-0.38, 0.0, -2.63], "O195": [-2.39, -1.62, -0.89], "O159": [-1.43, -1.29, 2.43], "O204": [2.98, -0.43, 1.19], "O263": [-1.62, 2.05, -2.29], "O123": [0.46, -0.05, 3.61], "O120": [-1.83, 1.29, 2.92], "Si122": [-1.17, -0.08, 3.52], "Hf284": [0.88, -1.32, -3.39], "Si145": [-3.05, 1.33, 1.83], "Si281": [3.04, 2.65, -0.15], "O169": [-3.54, 0.23, -2.28], "Si287": [3.4, -1.86, 1.95], "O219": [-5.05, -1.81, -7.39], "O251": [-3.47, -3.91, -8.15], "O175": [3.94, -2.3, -9.04], "O143": [4.93, -4.45, -8.0], "O230": [-3.44, -2.29, -10.08], "Hf148": [-5.11, -3.09, -9.4], "O278": [-5.04, -0.56, -10.87], "Hf190": [-3.12, -0.97, -11.57], "O128": [-5.29, -3.96, -11.14], "Hf231": [4.98, 0.66, -12.04]}}, "change of HSE06's formation energy in a cell of twice the area, eV": 0.09, "higher_forms_without_the_electronic_search": {"r²SCAN": [{"eV_higher": 0.56, "net_spin_moment_mu_B": 0, "new_bonds_angstrom": {"O124–Hf258": 2.73, "Hf161–O186": 2.55, "O173–Hf231": 2.74, "O187–Si203": 1.79}, "broken_bonds_angstrom": {"Hf172–O207": 2.91}}]}}, {"charge": "+1", "formation_energy_eV": {"HSE06": 5.78, "HISS": 5.94, "r²SCAN": 6.18}, "in_HSE06": {"net_spin_moment_mu_B": 1, "atoms": [{"atom": "Si203", "bonds_angstrom": {"O204": 1.597, "O163": 1.626, "O166": 1.627}, "bond_angles_degrees": [103.2, 110.6, 120.5], "iao_charge": 1.38, "iao_charge_in_the_clean_stack": 1.78}, {"atom": "Hf194", "bonds_angstrom": {"O244": 1.94, "O169": 1.979, "O263": 2.041, "O195": 2.054, "O202": 2.072}, "iao_charge": 1.55, "iao_charge_in_the_clean_stack": 1.6}], "distances_across_the_defect_angstrom": {"Si203–Hf194": 3.54}, "largest_move_of_a_host_atom_angstrom": {"within 5 Å": 0.29, "beyond": 0.3}, "hirshfeld_spins": {"Si203": 0.54, "Hf194": 0.14, "O163": 0.09}, "hyperfine_couplings_MHz": [{"atom": "Si203", "isotope": "Si-29", "isotropic": -705.4, "principal_values": [-794.5, -661.5, -660.1]}, {"atom": "O166", "isotope": "O-17", "isotropic": -90.8, "principal_values": [-109.3, -81.9, -81.2]}, {"atom": "O163", "isotope": "O-17", "isotropic": -61.7, "principal_values": [-90.5, -47.8, -46.8]}, {"atom": "Hf194", "isotope": "Hf-177", "isotropic": 41.0, "principal_values": [34.6, 35.2, 53.2]}], "localised_orbitals": [{"eV": -1.62, "spin": "up", "filling": 1.0, "share_on_the_near_atoms": 0.62, "largest_shares": {"Si203": 0.33, "O163": 0.08, "O166": 0.06, "Hf194": 0.05}}, {"eV": 1.26, "spin": "down", "filling": 0.0, "share_on_the_near_atoms": 0.91, "largest_shares": {"Si203": 0.45, "Hf194": 0.14, "O163": 0.09, "O166": 0.07}}], "included_correction_for_periodic_images_eV": -0.1, "near_atoms_angstrom": {"Si203": [1.58, -0.18, -0.12], "Hf194": [-1.75, 0.32, -1.21], "O166": [1.98, 1.33, -0.56], "O163": [1.72, -1.41, -1.18], "O244": [-2.35, 1.28, 0.38], "O202": [-0.35, -0.05, -2.69], "O204": [2.49, -0.44, 1.16], "O195": [-2.35, -1.61, -0.87], "O159": [-1.53, -1.3, 2.43], "O263": [-1.49, 2.04, -2.28], "O123": [0.38, -0.08, 3.62], "O120": [-1.86, 1.3, 2.89], "Si122": [-1.24, -0.09, 3.49], "Hf284": [0.96, -1.37, -3.35], "Si145": [-3.08, 1.38, 1.81], "Si281": [2.99, 2.58, -0.2], "Si287": [3.23, -1.71, 1.87], "O169": [-3.39, 0.23, -2.31]}}, "change of HSE06's formation energy in a cell of twice the area, eV": 0.02, "higher_forms_without_the_electronic_search": {"r²SCAN": [{"eV_higher": 0.51, "net_spin_moment_mu_B": 1, "new_bonds_angstrom": {"Hf161–O186": 2.57}, "broken_bonds_angstrom": {"Hf172–O207": 2.89}}]}}, {"charge": "0", "formation_energy_eV": {"HSE06": 5.74, "HISS": 6.12, "r²SCAN": 5.94}, "in_HSE06": {"net_spin_moment_mu_B": 0, "atoms": [{"atom": "Si203", "bonds_angstrom": {"O204": 1.648, "O166": 1.698, "O163": 1.702, "Hf194": 2.984}, "bond_angles_degrees": [96.4, 100.9, 102.0, 105.0, 109.8, 141.0], "iao_charge": 1.01, "iao_charge_in_the_clean_stack": 1.78}, {"atom": "Hf194", "bonds_angstrom": {"O244": 1.959, "O263": 2.062, "O195": 2.073, "O169": 2.107, "O202": 2.113, "Si203": 2.984}, "iao_charge": 1.49, "iao_charge_in_the_clean_stack": 1.6}], "distances_across_the_defect_angstrom": {"Si203–Hf194": 2.98}, "new_bonds_angstrom": {"Hf194–Si203": 2.98}, "largest_move_of_a_host_atom_angstrom": {"within 5 Å": 0.33, "beyond": 0.27}, "localised_orbitals": [{"eV": -1.11, "spin": "both", "filling": 1.0, "share_on_the_near_atoms": 0.91, "largest_shares": {"Si203": 0.47, "Hf194": 0.15, "O163": 0.09, "O166": 0.07}}], "included_correction_for_periodic_images_eV": 0.0, "near_atoms_angstrom": {"Si203": [1.23, -0.19, -0.25], "Hf194": [-1.58, 0.27, -1.13], "O204": [2.12, -0.5, 1.1], "O166": [2.07, 1.21, -0.71], "O163": [1.68, -1.49, -1.27], "O244": [-2.41, 1.26, 0.34], "O202": [-0.49, -0.22, -2.87], "O195": [-2.34, -1.65, -0.87], "O159": [-1.62, -1.32, 2.43], "O263": [-1.34, 1.98, -2.25], "O123": [0.31, -0.09, 3.64], "O120": [-1.9, 1.3, 2.87], "Si122": [-1.31, -0.09, 3.46], "Hf284": [0.94, -1.48, -3.35], "Si145": [-3.13, 1.39, 1.77], "Si281": [2.94, 2.49, -0.22], "Si287": [3.08, -1.6, 1.78], "O169": [-3.31, 0.2, -2.34]}}, "change of HSE06's formation energy in a cell of twice the area, eV": -0.01}], "to_add_to_HSE06's_formation_energies_eV": {"with O from amorphous SiO₂ that is in equilibrium with the element Si": -4.29}, "agreement_of_the_functionals": {"formation_energies_of_one_sign": "3 of 3"}, "run_times": ["r²SCAN relaxation in our DFT code (289 atoms): 183 s on 16 vCPUs (AMD EPYC).", "search of the defect's forms with the learned potential PET-MAD, 2 runs (288 atoms): 255 to 292 s each on 16 vCPUs (AMD EPYC).", "r²SCAN single point with a search for lower states in our DFT code (289 atoms): 187 s on 32 vCPUs (AMD EPYC).", "r²SCAN rough single points on the proposed forms in our DFT code, 2 runs (288 atoms): 75 to 286 s each on 16 vCPUs (AMD EPYC 9755, Intel Xeon 6975P-C).", "r²SCAN relaxation in our DFT code, 14 runs (288 to 289 atoms): 15 to 57 s each on one H100.", "relaxations with a learned potential, and not DFT, 6 runs (288 atoms): 9 to 14 s each on one shared H100.", "r²SCAN single point with a search for lower states in our DFT code, 3 runs (288 atoms): 20 to 29 s each on one H100.", "HSE06 relaxation in our DFT code (289 atoms): 627 s on 32 vCPUs (AMD EPYC).", "HSE06 single point with a search for lower states in our DFT code (289 atoms): 73 s on one H200.", "HSE06 relaxation in our DFT code, 6 runs (288 to 577 atoms): 25 to 208 s each on one H100.", "HSE06 single point with a search for lower states in our DFT code, 5 runs (288 atoms): 76 to 462 s each on one H100.", "HISS single point with a search for lower states in our DFT code, 3 runs (288 atoms): 95 to 106 s each on one H100.", "HISS single point with a search for lower states in our DFT code (289 atoms): 122 s on one H200.", "TASK single point with a search for lower states in our DFT code, 3 runs (288 atoms): 20 to 34 s each on one H100.", "TASK single point with a search for lower states in our DFT code (289 atoms): 224 s on 32 vCPUs (AMD EPYC).", "HSE06 relaxation in our DFT code (578 atoms): 91 s on one H200."]}